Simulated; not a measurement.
{"material": "amorphous Zr₀.₇Sr₀.₃O₁.₂₄N₀.₃₁ on GaN", "family": "amorphous insulators on GaN and silicon carbide", "design": {"channel": "GaN", "host": "Zr", "guest": "Sr", "share": 0.3, "nitrogen": 0.2}, "what": "one periodic stack of amorphous Zr₀.₇Sr₀.₃O₁.₂₄N₀.₃₁ and GaN(0001), with two interfaces", "formula": "Ga120Sr12Zr28H18N134O56", "method": "Quenched from the melt with the learned potential PET-MAD, and partly relaxed in r²SCAN with the channel's inner planes held. The barriers use this stack's line-up, HSE06 edges for the channel, and dielectric-dependent PBE0 edges for the vibrating glass. The channel is two mirrored halves, whose backs are capped with hydrogen and face each other across a gap.", "check_against_measurements": {"summary": "Barriers for holes were compared with 18 photoemission values from three groups, mostly of simple oxides on GaN. A change of insulator within one group's values was 0.63 eV off, against 1.03 eV for predicting no change, but among the metal oxides alone it was hardly better than predicting no change. Barriers for electrons failed the same check (1.6 eV off, no better than no change), and oxynitrides, the interface's own dipole and the other properties are unchecked.", "properties": {"barrier for holes": {"bar": "missed, with an error in a change of 0.63 eV, where 0.5 was allowed and predicting no change gives 1.03", "least_change_taken_as_resolved": "0.65 eV"}}, "failed": {"barrier for electrons": "an error in a change of 1.63 eV, against a bar of 0.50 and 1.60 for predicting no change"}}, "caveats": ["The hybrid's gaps of these glasses can miss those of real films by about 2 eV either way. Silica's is 9.9 eV against a measured 8.9 (Afanas'ev and Stesmans, 2000), and MgO's barriers on GaN are 2.3 eV for holes and 0.1 for electrons, against a measured 1.2 and 2.8 (Supardan and colleagues, 2019)."], "caution": "Some of these results are doubtful; see the notes after them.", "against_photoemission": "This very pair wasn't compared. In the check's ZrO₂ on GaN, the insulator's conduction edge over the channel's valence edge is 0.32 eV below one group's measured value, and the barrier for holes is 0.75 eV above one group's measured value. Nitrogen moves the valence edge, and this design may miss by another amount.", "quench_ps": 13.8, "barriers_ev": {"electrons": 1.421, "holes": -0.131}, "r2scan_gap_at_one_k_point_ev": 1.677, "largest_force_left_ev_angstrom": 0.043, "structure_from_learned_potential": {"lattice_angstrom": [[9.567, 5.524, 0.0], [-9.567, 5.524, 0.0], [0.0, 0.0, 47.313]], "sites_fractional": [["Ga", 0.0058, 0.5172, 0.5945], ["Ga", 0.1648, 0.847, 0.5923], ["Ga", 0.015, 0.9882, 0.5918], ["Ga", 0.1702, 0.3432, 0.5935], ["Ga", 0.3381, 0.6715, 0.5968], ["Ga", 0.3322, 0.1669, 0.5861], ["Ga", 0.5015, 0.5003, 0.592], ["Ga", 0.6734, 0.8367, 0.5944], ["Ga", 0.5037, 0.0018, 0.5929], ["Ga", 0.6721, 0.3335, 0.5924], ["Ga", 0.8275, 0.6653, 0.5924], ["Ga", 0.8427, 0.1697, 0.5943], ["N", 0.1763, 0.6804, 0.5807], ["N", 0.3388, 0.0036, 0.5784], ["N", 0.1672, 0.172, 0.5792], ["N", 0.3366, 0.5057, 0.5798], ["N", 0.5047, 0.8355, 0.5804], ["N", 0.5033, 0.3323, 0.5788], ["N", 0.6633, 0.6684, 0.579], ["N", 0.8465, 0.002, 0.5815], ["N", 0.6727, 0.1661, 0.58], ["N", 0.8342, 0.5012, 0.5792], ["N", 0.9931, 0.8216, 0.5756], ["N", 0.0037, 0.3444, 0.581], ["Ga", 0.1685, 0.6683, 0.539], ["Ga", 0.334, 0.9985, 0.5369], ["Ga", 0.1649, 0.1676, 0.5372], ["Ga", 0.3338, 0.5016, 0.5385], ["Ga", 0.5001, 0.8324, 0.539], ["Ga", 0.5021, 0.3348, 0.5371], ["Ga", 0.6669, 0.6677, 0.538], ["Ga", 0.8346, 0.9998, 0.539], ["Ga", 0.6676, 0.1664, 0.5384], ["Ga", 0.8346, 0.501, 0.5382], ["Ga", 0.9988, 0.8314, 0.5362], ["Ga", 0.0002, 0.3353, 0.539], ["N", 0.0, 0.5, 0.5246], ["N", 0.1667, 0.8333, 0.5246], ["N", 0.0, 0.0, 0.5246], ["N", 0.1667, 0.3333, 0.5246], ["N", 0.3333, 0.6667, 0.5246], ["N", 0.3333, 0.1667, 0.5246], ["N", 0.5, 0.5, 0.5246], ["N", 0.6667, 0.8333, 0.5246], ["N", 0.5, 0.0, 0.5246], ["N", 0.6667, 0.3333, 0.5246], ["N", 0.8333, 0.6667, 0.5246], ["N", 0.8333, 0.1667, 0.5246], ["Ga", 0.0, 0.5, 0.4832], ["Ga", 0.1667, 0.8333, 0.4832], ["Ga", 0.0, 0.0, 0.4832], ["Ga", 0.1667, 0.3333, 0.4832], ["Ga", 0.3333, 0.6667, 0.4832], ["Ga", 0.3333, 0.1667, 0.4832], ["Ga", 0.5, 0.5, 0.4832], ["Ga", 0.6667, 0.8333, 0.4832], ["Ga", 0.5, 0.0, 0.4832], ["Ga", 0.6667, 0.3333, 0.4832], ["Ga", 0.8333, 0.6667, 0.4832], ["Ga", 0.8333, 0.1667, 0.4832], ["N", 0.1667, 0.6667, 0.4697], ["N", 0.3333, 1.0, 0.4697], ["N", 0.1667, 0.1667, 0.4697], ["N", 0.3333, 0.5, 0.4697], ["N", 0.5, 0.8333, 0.4697], ["N", 0.5, 0.3333, 0.4697], ["N", 0.6667, 0.6667, 0.4697], ["N", 0.8333, 1.0, 0.4697], ["N", 0.6667, 0.1667, 0.4697], ["N", 0.8333, 0.5, 0.4697], ["N", 0.0, 0.8333, 0.4697], ["N", 1.0, 0.3333, 0.4697], ["Ga", 0.1667, 0.6667, 0.4283], ["Ga", 0.3333, 1.0, 0.4283], ["Ga", 0.1667, 0.1667, 0.4283], ["Ga", 0.3333, 0.5, 0.4283], ["Ga", 0.5, 0.8333, 0.4283], ["Ga", 0.5, 0.3333, 0.4283], ["Ga", 0.6667, 0.6667, 0.4283], ["Ga", 0.8333, 1.0, 0.4283], ["Ga", 0.6667, 0.1667, 0.4283], ["Ga", 0.8333, 0.5, 0.4283], ["Ga", 0.0, 0.8333, 0.4283], ["Ga", 1.0, 0.3333, 0.4283], ["N", 0.0, 0.5, 0.4148], ["N", 0.1667, 0.8333, 0.4148], ["N", 0.0, 0.0, 0.4148], ["N", 0.1667, 0.3333, 0.4148], ["N", 0.3333, 0.6667, 0.4148], ["N", 0.3333, 0.1667, 0.4148], ["N", 0.5, 0.5, 0.4148], ["N", 0.6667, 0.8333, 0.4148], ["N", 0.5, 0.0, 0.4148], ["N", 0.6667, 0.3333, 0.4148], ["N", 0.8333, 0.6667, 0.4148], ["N", 0.8333, 0.1667, 0.4148], ["Ga", 0.0, 0.5, 0.3734], ["Ga", 0.1667, 0.8333, 0.3734], ["Ga", 0.0, 0.0, 0.3734], ["Ga", 0.1667, 0.3333, 0.3734], ["Ga", 0.3333, 0.6667, 0.3734], ["Ga", 0.3333, 0.1667, 0.3734], ["Ga", 0.5, 0.5, 0.3734], ["Ga", 0.6667, 0.8333, 0.3734], ["Ga", 0.5, 0.0, 0.3734], ["Ga", 0.6667, 0.3333, 0.3734], ["Ga", 0.8333, 0.6667, 0.3734], ["Ga", 0.8333, 0.1667, 0.3734], ["N", 0.1667, 0.6667, 0.3599], ["N", 0.3333, 1.0, 0.3599], ["N", 0.1667, 0.1667, 0.3599], ["N", 0.3333, 0.5, 0.3599], ["N", 0.5, 0.8333, 0.3599], ["N", 0.5, 0.3333, 0.3599], ["N", 0.6667, 0.6667, 0.3599], ["N", 0.8333, 1.0, 0.3599], ["N", 0.6667, 0.1667, 0.3599], ["N", 0.8333, 0.5, 0.3599], ["N", 0.0, 0.8333, 0.3599], ["N", 1.0, 0.3333, 0.3599], ["H", 0.3333, 1.0, 0.3384], ["H", 0.1667, 0.1667, 0.3384], ["H", 0.3333, 0.5, 0.3384], ["H", 0.5, 0.8333, 0.3384], ["H", 0.6667, 0.6667, 0.3384], ["H", 0.6667, 0.1667, 0.3384], ["H", 0.8333, 0.5, 0.3384], ["H", 0.0, 0.8333, 0.3384], ["H", 1.0, 0.3333, 0.3384], ["Ga", 0.0033, 0.5018, 0.0017], ["Ga", 0.1633, 0.8348, 0.0005], ["Ga", 0.9999, 0.0029, 0.0072], ["Ga", 0.17, 0.3393, 0.9969], ["Ga", 0.3356, 0.6693, 0.0064], ["Ga", 0.3351, 0.1689, 0.9999], ["Ga", 0.5062, 0.5096, 0.9945], ["Ga", 0.6702, 0.8371, 0.9991], ["Ga", 0.4897, 0.9916, 0.9959], ["Ga", 0.6659, 0.331, 0.0062], ["Ga", 0.8298, 0.6679, 0.001], ["Ga", 0.8364, 0.176, 0.9984], ["N", 0.1693, 0.672, 0.0147], ["N", 0.3309, 0.0004, 0.0138], ["N", 0.1683, 0.1725, 0.0128], ["N", 0.3372, 0.5013, 0.0125], ["N", 0.5037, 0.836, 0.0135], ["N", 0.5014, 0.3403, 0.0122], ["N", 0.6654, 0.6695, 0.0137], ["N", 0.8339, 0.0068, 0.0136], ["N", 0.659, 0.1597, 0.0129], ["N", 0.8337, 0.5005, 0.0139], ["N", 0.9968, 0.8337, 0.0149], ["N", 0.0067, 0.3379, 0.0142], ["Ga", 0.1665, 0.6676, 0.056], ["Ga", 0.334, 0.0001, 0.0545], ["Ga", 0.1686, 0.1695, 0.0552], ["Ga", 0.3341, 0.4984, 0.0546], ["Ga", 0.5021, 0.8357, 0.0551], ["Ga", 0.4991, 0.3351, 0.0547], ["Ga", 0.6653, 0.6665, 0.0544], ["Ga", 0.8316, 0.0008, 0.0553], ["Ga", 0.6653, 0.1637, 0.0548], ["Ga", 0.8343, 0.5009, 0.0558], ["Ga", 0.9998, 0.8322, 0.0561], ["Ga", 0.0014, 0.3333, 0.0547], ["N", 0.0, 0.5, 0.0684], ["N", 0.1667, 0.8333, 0.0684], ["N", 0.0, 0.0, 0.0684], ["N", 0.1667, 0.3333, 0.0684], ["N", 0.3333, 0.6667, 0.0684], ["N", 0.3333, 0.1667, 0.0684], ["N", 0.5, 0.5, 0.0684], ["N", 0.6667, 0.8333, 0.0684], ["N", 0.5, 0.0, 0.0684], ["N", 0.6667, 0.3333, 0.0684], ["N", 0.8333, 0.6667, 0.0684], ["N", 0.8333, 0.1667, 0.0684], ["Ga", 0.0, 0.5, 0.1098], ["Ga", 0.1667, 0.8333, 0.1098], ["Ga", 0.0, 0.0, 0.1098], ["Ga", 0.1667, 0.3333, 0.1098], ["Ga", 0.3333, 0.6667, 0.1098], ["Ga", 0.3333, 0.1667, 0.1098], ["Ga", 0.5, 0.5, 0.1098], ["Ga", 0.6667, 0.8333, 0.1098], ["Ga", 0.5, 0.0, 0.1098], ["Ga", 0.6667, 0.3333, 0.1098], ["Ga", 0.8333, 0.6667, 0.1098], ["Ga", 0.8333, 0.1667, 0.1098], ["N", 0.1667, 0.6667, 0.1233], ["N", 0.3333, 1.0, 0.1233], ["N", 0.1667, 0.1667, 0.1233], ["N", 0.3333, 0.5, 0.1233], ["N", 0.5, 0.8333, 0.1233], ["N", 0.5, 0.3333, 0.1233], ["N", 0.6667, 0.6667, 0.1233], ["N", 0.8333, 1.0, 0.1233], ["N", 0.6667, 0.1667, 0.1233], ["N", 0.8333, 0.5, 0.1233], ["N", 0.0, 0.8333, 0.1233], ["N", 1.0, 0.3333, 0.1233], ["Ga", 0.1667, 0.6667, 0.1647], ["Ga", 0.3333, 1.0, 0.1647], ["Ga", 0.1667, 0.1667, 0.1647], ["Ga", 0.3333, 0.5, 0.1647], ["Ga", 0.5, 0.8333, 0.1647], ["Ga", 0.5, 0.3333, 0.1647], ["Ga", 0.6667, 0.6667, 0.1647], ["Ga", 0.8333, 1.0, 0.1647], ["Ga", 0.6667, 0.1667, 0.1647], ["Ga", 0.8333, 0.5, 0.1647], ["Ga", 0.0, 0.8333, 0.1647], ["Ga", 1.0, 0.3333, 0.1647], ["N", 0.0, 0.5, 0.1782], ["N", 0.1667, 0.8333, 0.1782], ["N", 0.0, 0.0, 0.1782], ["N", 0.1667, 0.3333, 0.1782], ["N", 0.3333, 0.6667, 0.1782], ["N", 0.3333, 0.1667, 0.1782], ["N", 0.5, 0.5, 0.1782], ["N", 0.6667, 0.8333, 0.1782], ["N", 0.5, 0.0, 0.1782], ["N", 0.6667, 0.3333, 0.1782], ["N", 0.8333, 0.6667, 0.1782], ["N", 0.8333, 0.1667, 0.1782], ["Ga", 0.0, 0.5, 0.2196], ["Ga", 0.1667, 0.8333, 0.2196], ["Ga", 0.0, 0.0, 0.2196], ["Ga", 0.1667, 0.3333, 0.2196], ["Ga", 0.3333, 0.6667, 0.2196], ["Ga", 0.3333, 0.1667, 0.2196], ["Ga", 0.5, 0.5, 0.2196], ["Ga", 0.6667, 0.8333, 0.2196], ["Ga", 0.5, 0.0, 0.2196], ["Ga", 0.6667, 0.3333, 0.2196], ["Ga", 0.8333, 0.6667, 0.2196], ["Ga", 0.8333, 0.1667, 0.2196], ["N", 0.1667, 0.6667, 0.2331], ["N", 0.3333, 1.0, 0.2331], ["N", 0.1667, 0.1667, 0.2331], ["N", 0.3333, 0.5, 0.2331], ["N", 0.5, 0.8333, 0.2331], ["N", 0.5, 0.3333, 0.2331], ["N", 0.6667, 0.6667, 0.2331], ["N", 0.8333, 1.0, 0.2331], ["N", 0.6667, 0.1667, 0.2331], ["N", 0.8333, 0.5, 0.2331], ["N", 0.0, 0.8333, 0.2331], ["N", 1.0, 0.3333, 0.2331], ["H", 0.3333, 1.0, 0.2547], ["H", 0.1667, 0.1667, 0.2547], ["H", 0.3333, 0.5, 0.2547], ["H", 0.5, 0.8333, 0.2547], ["H", 0.6667, 0.6667, 0.2547], ["H", 0.6667, 0.1667, 0.2547], ["H", 0.8333, 0.5, 0.2547], ["H", 0.0, 0.8333, 0.2547], ["H", 1.0, 0.3333, 0.2547], ["O", 0.4428, 0.8771, 0.7543], ["O", 0.0315, 0.5389, 0.964], ["O", 0.9962, 0.1717, 0.8536], ["Zr", 0.4287, 0.726, 0.7791], ["O", 0.797, 0.3388, 0.8518], ["O", 0.185, 0.3471, 0.6323], ["O", 0.8818, 0.6622, 0.7915], ["N", 0.5203, 0.54, 0.9554], ["N", 0.7803, 0.0747, 0.7445], ["O", 0.9455, 0.3704, 0.7388], ["Zr", 0.6471, 0.1337, 0.8412], ["Zr", 0.6791, 0.5114, 0.6569], ["O", 0.413, 0.0262, 0.8063], ["O", 0.9442, 0.3933, 0.6785], ["Zr", 0.3419, 0.1456, 0.8799], ["O", 0.2902, 0.5703, 0.7558], ["Sr", 0.648, 0.5604, 0.7678], ["Sr", 0.4885, 0.3, 0.7165], ["O", 0.5054, 0.4644, 0.6301], ["Zr", 0.1117, 0.8404, 0.7132], ["O", 0.2941, 0.2483, 0.6755], ["O", 0.6731, 0.8573, 0.6337], ["Sr", 0.0315, 0.4096, 0.8702], ["N", 0.8525, 0.2251, 0.9613], ["Zr", 0.3555, 0.4397, 0.6601], ["Zr", 0.4332, 0.2301, 0.8142], ["O", 0.6178, 0.4107, 0.8083], ["O", 0.5996, 0.7866, 0.8055], ["N", 0.5093, 0.1992, 0.8521], ["Zr", 0.3718, 0.463, 0.9241], ["O", 0.6119, 0.9796, 0.8653], ["O", 0.6838, 0.3389, 0.6316], ["Zr", 0.7723, 0.2627, 0.7627], ["O", 0.8258, 0.6667, 0.9625], ["O", 0.8819, 0.403, 0.795], ["Zr", 0.5191, 0.8539, 0.6536], ["O", 0.1688, 0.8552, 0.7615], ["O", 0.1317, 0.7701, 0.9079], ["N", 0.3482, 0.6672, 0.6377], ["Zr", 0.977, 0.6558, 0.9363], ["O", 0.7421, 0.4317, 0.7432], ["Sr", 0.6763, 0.7784, 0.8609], ["O", 0.9505, 0.9143, 0.8586], ["Zr", 0.9933, 0.8518, 0.7766], ["O", 0.8656, 0.6343, 0.685], ["Zr", 0.3782, 0.0306, 0.7593], ["Zr", 0.0552, 0.0653, 0.8286], ["Sr", 0.3355, 0.0495, 0.6624], ["O", 0.4188, 0.0634, 0.9066], ["O", 0.7145, 0.109, 0.8003], ["Zr", 0.8261, 0.5057, 0.8234], ["O", 0.4871, 0.9973, 0.632], ["O", 0.2646, 0.2008, 0.8366], ["Sr", 0.7813, 0.8026, 0.6988], ["O", 0.6356, 0.0745, 0.6814], ["O", 0.2263, 0.5125, 0.9084], ["Zr", 0.4488, 0.6087, 0.7164], ["O", 0.9227, 0.469, 0.9132], ["O", 0.9372, 0.8285, 0.7361], ["O", 0.3292, 0.1585, 0.9619], ["N", 0.8153, 0.6727, 0.6317], ["O", 0.4346, 0.4535, 0.74], ["Zr", 0.3011, 0.992, 0.9419], ["Sr", 0.0815, 0.587, 0.7704], ["Zr", 0.9901, 0.7596, 0.8745], ["O", 0.7894, 0.6134, 0.8539], ["Zr", 0.2376, 0.8523, 0.8256], ["O", 0.148, 0.0693, 0.9017], ["O", 0.055, 0.642, 0.7233], ["O", 0.5261, 0.6553, 0.9051], ["O", 0.1881, 0.368, 0.9579], ["O", 0.5465, 0.8151, 0.6954], ["Sr", 0.0514, 0.1207, 0.6527], ["O", 0.032, 0.5868, 0.632], ["Sr", 0.3552, 0.7696, 0.903], ["O", 0.3012, 0.0197, 0.7173], ["Sr", 0.6877, 0.4243, 0.8903], ["N", 0.9385, 0.9987, 0.7922], ["O", 0.0441, 0.656, 0.8424], ["Zr", 0.873, 0.4794, 0.7101], ["N", 0.1862, 0.7813, 0.6746], ["Zr", 0.7627, 0.2507, 0.6592], ["O", 0.3628, 0.1943, 0.7731], ["O", 0.4172, 0.3402, 0.8987], ["Sr", 0.1475, 0.3429, 0.7315], ["Zr", 0.0105, 0.3697, 0.9393], ["O", 0.0278, 0.9172, 0.6814], ["O", 0.1253, 0.8314, 0.9625], ["Zr", 0.7456, 0.9608, 0.7812], ["Zr", 0.0093, 0.766, 0.6505], ["O", 0.6981, 0.8584, 0.9609], ["O", 0.8556, 0.1769, 0.6334], ["N", 0.4436, 0.9473, 0.9577], ["N", 0.1244, 0.9529, 0.6239], ["Zr", 0.6983, 0.7154, 0.9342], ["O", 0.2385, 0.9215, 0.8628], ["N", 0.5747, 0.1479, 0.7422], ["O", 0.6067, 0.7611, 0.7497], ["N", 0.5527, 0.5534, 0.6854], ["Zr", 0.9711, 0.0662, 0.8924], ["Zr", 0.1684, 0.5949, 0.6638], ["O", 0.789, 0.9131, 0.9065], ["O", 0.9529, 0.2247, 0.9067], ["O", 0.6859, 0.3607, 0.6847], ["O", 0.2858, 0.713, 0.8074], ["Zr", 0.6024, 0.9948, 0.7231], ["Sr", 0.6845, 0.0419, 0.9306], ["N", 0.8475, 0.6871, 0.9076], ["O", 0.121, 0.9289, 0.8123], ["N", 0.2686, 0.5122, 0.6917]]}, "structure_after_r2scan": {"lattice_angstrom": [[9.567, 5.524, 0.0], [-9.567, 5.524, 0.0], [0.0, 0.0, 47.313]], "sites_fractional": [["Ga", 0.002, 0.5115, 0.5943], ["Ga", 0.1599, 0.8427, 0.5928], ["Ga", 0.0125, 0.984, 0.5923], ["Ga", 0.1664, 0.3371, 0.5934], ["Ga", 0.3332, 0.6665, 0.597], ["Ga", 0.3324, 0.1665, 0.5862], ["Ga", 0.4987, 0.4971, 0.5923], ["Ga", 0.6702, 0.8329, 0.5946], ["Ga", 0.4997, 0.9977, 0.5932], ["Ga", 0.6698, 0.33, 0.592], ["Ga", 0.8235, 0.6597, 0.5923], ["Ga", 0.839, 0.1655, 0.594], ["N", 0.1725, 0.6767, 0.5808], ["N", 0.3349, 0.0005, 0.5787], ["N", 0.1651, 0.1671, 0.5791], ["N", 0.3332, 0.5012, 0.5799], ["N", 0.5016, 0.8318, 0.5805], ["N", 0.5025, 0.3311, 0.5785], ["N", 0.6601, 0.6651, 0.5789], ["N", 0.8438, 0.9981, 0.5815], ["N", 0.669, 0.1617, 0.5798], ["N", 0.832, 0.497, 0.5788], ["N", 0.9895, 0.8175, 0.5756], ["N", 0.0007, 0.3398, 0.5806], ["Ga", 0.1681, 0.6681, 0.5393], ["Ga", 0.3337, 0.9982, 0.5373], ["Ga", 0.1647, 0.1671, 0.5374], ["Ga", 0.3334, 0.5013, 0.5388], ["Ga", 0.4997, 0.8319, 0.5392], ["Ga", 0.502, 0.3348, 0.5372], ["Ga", 0.6664, 0.6674, 0.5382], ["Ga", 0.8344, 0.9992, 0.5393], ["Ga", 0.6671, 0.1657, 0.5385], ["Ga", 0.8343, 0.5006, 0.5382], ["Ga", 0.9985, 0.8311, 0.5363], ["Ga", 0.9997, 0.3349, 0.539], ["N", 0.0, 0.5, 0.5246], ["N", 0.1667, 0.8333, 0.5246], ["N", 0.0, 0.0, 0.5246], ["N", 0.1667, 0.3333, 0.5246], ["N", 0.3333, 0.6667, 0.5246], ["N", 0.3333, 0.1667, 0.5246], ["N", 0.5, 0.5, 0.5246], ["N", 0.6667, 0.8333, 0.5246], ["N", 0.5, 0.0, 0.5246], ["N", 0.6667, 0.3333, 0.5246], ["N", 0.8333, 0.6667, 0.5246], ["N", 0.8333, 0.1667, 0.5246], ["Ga", 0.0, 0.5, 0.4832], ["Ga", 0.1667, 0.8333, 0.4832], ["Ga", 0.0, 0.0, 0.4832], ["Ga", 0.1667, 0.3333, 0.4832], ["Ga", 0.3333, 0.6667, 0.4832], ["Ga", 0.3333, 0.1667, 0.4832], ["Ga", 0.5, 0.5, 0.4832], ["Ga", 0.6667, 0.8333, 0.4832], ["Ga", 0.5, 0.0, 0.4832], ["Ga", 0.6667, 0.3333, 0.4832], ["Ga", 0.8333, 0.6667, 0.4832], ["Ga", 0.8333, 0.1667, 0.4832], ["N", 0.1667, 0.6667, 0.4697], ["N", 0.3333, 1.0, 0.4697], ["N", 0.1667, 0.1667, 0.4697], ["N", 0.3333, 0.5, 0.4697], ["N", 0.5, 0.8333, 0.4697], ["N", 0.5, 0.3333, 0.4697], ["N", 0.6667, 0.6667, 0.4697], ["N", 0.8333, 1.0, 0.4697], ["N", 0.6667, 0.1667, 0.4697], ["N", 0.8333, 0.5, 0.4697], ["N", 0.0, 0.8333, 0.4697], ["N", 1.0, 0.3333, 0.4697], ["Ga", 0.1667, 0.6667, 0.4283], ["Ga", 0.3333, 1.0, 0.4283], ["Ga", 0.1667, 0.1667, 0.4283], ["Ga", 0.3333, 0.5, 0.4283], ["Ga", 0.5, 0.8333, 0.4283], ["Ga", 0.5, 0.3333, 0.4283], ["Ga", 0.6667, 0.6667, 0.4283], ["Ga", 0.8333, 1.0, 0.4283], ["Ga", 0.6667, 0.1667, 0.4283], ["Ga", 0.8333, 0.5, 0.4283], ["Ga", 0.0, 0.8333, 0.4283], ["Ga", 1.0, 0.3333, 0.4283], ["N", 0.0, 0.5, 0.4148], ["N", 0.1667, 0.8333, 0.4148], ["N", 0.0, 0.0, 0.4148], ["N", 0.1667, 0.3333, 0.4148], ["N", 0.3333, 0.6667, 0.4148], ["N", 0.3333, 0.1667, 0.4148], ["N", 0.5, 0.5, 0.4148], ["N", 0.6667, 0.8333, 0.4148], ["N", 0.5, 0.0, 0.4148], ["N", 0.6667, 0.3333, 0.4148], ["N", 0.8333, 0.6667, 0.4148], ["N", 0.8333, 0.1667, 0.4148], ["Ga", 0.0, 0.5, 0.3734], ["Ga", 0.1667, 0.8333, 0.3734], ["Ga", 0.0, 0.0, 0.3734], ["Ga", 0.1667, 0.3333, 0.3734], ["Ga", 0.3333, 0.6667, 0.3734], ["Ga", 0.3333, 0.1667, 0.3734], ["Ga", 0.5, 0.5, 0.3734], ["Ga", 0.6667, 0.8333, 0.3734], ["Ga", 0.5, 0.0, 0.3734], ["Ga", 0.6667, 0.3333, 0.3734], ["Ga", 0.8333, 0.6667, 0.3734], ["Ga", 0.8333, 0.1667, 0.3734], ["N", 0.1667, 0.6667, 0.3599], ["N", 0.3333, 1.0, 0.3599], ["N", 0.1667, 0.1667, 0.3599], ["N", 0.3333, 0.5, 0.3599], ["N", 0.5, 0.8333, 0.3599], ["N", 0.5, 0.3333, 0.3599], ["N", 0.6667, 0.6667, 0.3599], ["N", 0.8333, 1.0, 0.3599], ["N", 0.6667, 0.1667, 0.3599], ["N", 0.8333, 0.5, 0.3599], ["N", 0.0, 0.8333, 0.3599], ["N", 1.0, 0.3333, 0.3599], ["H", 0.3333, 1.0, 0.3384], ["H", 0.1667, 0.1667, 0.3384], ["H", 0.3333, 0.5, 0.3384], ["H", 0.5, 0.8333, 0.3384], ["H", 0.6667, 0.6667, 0.3384], ["H", 0.6667, 0.1667, 0.3384], ["H", 0.8333, 0.5, 0.3384], ["H", 0.0, 0.8333, 0.3384], ["H", 1.0, 0.3333, 0.3384], ["Ga", 0.0027, 0.5001, 0.0012], ["Ga", 0.1612, 0.8313, 0.9998], ["Ga", 0.9989, 0.0019, 0.0066], ["Ga", 0.1686, 0.338, 0.9968], ["Ga", 0.3358, 0.6698, 0.0052], ["Ga", 0.3344, 0.1681, 0.9998], ["Ga", 0.5033, 0.5066, 0.9941], ["Ga", 0.6692, 0.8337, 0.9987], ["Ga", 0.4925, 0.993, 0.9977], ["Ga", 0.6665, 0.3305, 0.0055], ["Ga", 0.828, 0.6655, 0.0004], ["Ga", 0.8332, 0.173, 0.9984], ["N", 0.1687, 0.6704, 0.0144], ["N", 0.328, 0.9984, 0.0139], ["N", 0.1675, 0.1712, 0.0128], ["N", 0.3353, 0.5008, 0.0124], ["N", 0.5041, 0.834, 0.014], ["N", 0.5012, 0.3383, 0.0123], ["N", 0.6642, 0.6664, 0.0136], ["N", 0.8328, 0.0042, 0.0136], ["N", 0.6595, 0.1607, 0.014], ["N", 0.8341, 0.4998, 0.0139], ["N", 0.9959, 0.8325, 0.0143], ["N", 0.0047, 0.3357, 0.0141], ["Ga", 0.1667, 0.6675, 0.0555], ["Ga", 0.3332, 0.9997, 0.0544], ["Ga", 0.1683, 0.1693, 0.0549], ["Ga", 0.3339, 0.4987, 0.0541], ["Ga", 0.5019, 0.8348, 0.055], ["Ga", 0.4993, 0.335, 0.0544], ["Ga", 0.6652, 0.6662, 0.0541], ["Ga", 0.8314, 0.0005, 0.055], ["Ga", 0.6654, 0.1643, 0.055], ["Ga", 0.8342, 0.5008, 0.0554], ["Ga", 0.9996, 0.832, 0.0556], ["Ga", 0.0011, 0.3331, 0.0545], ["N", 0.0, 0.5, 0.0684], ["N", 0.1667, 0.8333, 0.0684], ["N", 0.0, 0.0, 0.0684], ["N", 0.1667, 0.3333, 0.0684], ["N", 0.3333, 0.6667, 0.0684], ["N", 0.3333, 0.1667, 0.0684], ["N", 0.5, 0.5, 0.0684], ["N", 0.6667, 0.8333, 0.0684], ["N", 0.5, 0.0, 0.0684], ["N", 0.6667, 0.3333, 0.0684], ["N", 0.8333, 0.6667, 0.0684], ["N", 0.8333, 0.1667, 0.0684], ["Ga", 0.0, 0.5, 0.1098], ["Ga", 0.1667, 0.8333, 0.1098], ["Ga", 0.0, 0.0, 0.1098], ["Ga", 0.1667, 0.3333, 0.1098], ["Ga", 0.3333, 0.6667, 0.1098], ["Ga", 0.3333, 0.1667, 0.1098], ["Ga", 0.5, 0.5, 0.1098], ["Ga", 0.6667, 0.8333, 0.1098], ["Ga", 0.5, 0.0, 0.1098], ["Ga", 0.6667, 0.3333, 0.1098], ["Ga", 0.8333, 0.6667, 0.1098], ["Ga", 0.8333, 0.1667, 0.1098], ["N", 0.1667, 0.6667, 0.1233], ["N", 0.3333, 1.0, 0.1233], ["N", 0.1667, 0.1667, 0.1233], ["N", 0.3333, 0.5, 0.1233], ["N", 0.5, 0.8333, 0.1233], ["N", 0.5, 0.3333, 0.1233], ["N", 0.6667, 0.6667, 0.1233], ["N", 0.8333, 1.0, 0.1233], ["N", 0.6667, 0.1667, 0.1233], ["N", 0.8333, 0.5, 0.1233], ["N", 0.0, 0.8333, 0.1233], ["N", 1.0, 0.3333, 0.1233], ["Ga", 0.1667, 0.6667, 0.1647], ["Ga", 0.3333, 1.0, 0.1647], ["Ga", 0.1667, 0.1667, 0.1647], ["Ga", 0.3333, 0.5, 0.1647], ["Ga", 0.5, 0.8333, 0.1647], ["Ga", 0.5, 0.3333, 0.1647], ["Ga", 0.6667, 0.6667, 0.1647], ["Ga", 0.8333, 1.0, 0.1647], ["Ga", 0.6667, 0.1667, 0.1647], ["Ga", 0.8333, 0.5, 0.1647], ["Ga", 0.0, 0.8333, 0.1647], ["Ga", 1.0, 0.3333, 0.1647], ["N", 0.0, 0.5, 0.1782], ["N", 0.1667, 0.8333, 0.1782], ["N", 0.0, 0.0, 0.1782], ["N", 0.1667, 0.3333, 0.1782], ["N", 0.3333, 0.6667, 0.1782], ["N", 0.3333, 0.1667, 0.1782], ["N", 0.5, 0.5, 0.1782], ["N", 0.6667, 0.8333, 0.1782], ["N", 0.5, 0.0, 0.1782], ["N", 0.6667, 0.3333, 0.1782], ["N", 0.8333, 0.6667, 0.1782], ["N", 0.8333, 0.1667, 0.1782], ["Ga", 0.0, 0.5, 0.2196], ["Ga", 0.1667, 0.8333, 0.2196], ["Ga", 0.0, 0.0, 0.2196], ["Ga", 0.1667, 0.3333, 0.2196], ["Ga", 0.3333, 0.6667, 0.2196], ["Ga", 0.3333, 0.1667, 0.2196], ["Ga", 0.5, 0.5, 0.2196], ["Ga", 0.6667, 0.8333, 0.2196], ["Ga", 0.5, 0.0, 0.2196], ["Ga", 0.6667, 0.3333, 0.2196], ["Ga", 0.8333, 0.6667, 0.2196], ["Ga", 0.8333, 0.1667, 0.2196], ["N", 0.1667, 0.6667, 0.2331], ["N", 0.3333, 1.0, 0.2331], ["N", 0.1667, 0.1667, 0.2331], ["N", 0.3333, 0.5, 0.2331], ["N", 0.5, 0.8333, 0.2331], ["N", 0.5, 0.3333, 0.2331], ["N", 0.6667, 0.6667, 0.2331], ["N", 0.8333, 1.0, 0.2331], ["N", 0.6667, 0.1667, 0.2331], ["N", 0.8333, 0.5, 0.2331], ["N", 0.0, 0.8333, 0.2331], ["N", 1.0, 0.3333, 0.2331], ["H", 0.3333, 1.0, 0.2547], ["H", 0.1667, 0.1667, 0.2547], ["H", 0.3333, 0.5, 0.2547], ["H", 0.5, 0.8333, 0.2547], ["H", 0.6667, 0.6667, 0.2547], ["H", 0.6667, 0.1667, 0.2547], ["H", 0.8333, 0.5, 0.2547], ["H", 0.0, 0.8333, 0.2547], ["H", 1.0, 0.3333, 0.2547], ["O", 0.4276, 0.8572, 0.7556], ["O", 0.0283, 0.5284, 0.9635], ["O", 0.969, 0.1459, 0.8535], ["Zr", 0.4063, 0.6997, 0.7789], ["O", 0.7777, 0.3155, 0.8526], ["O", 0.1728, 0.3317, 0.6318], ["O", 0.8525, 0.6338, 0.7911], ["N", 0.5094, 0.5281, 0.9552], ["N", 0.7567, 0.0497, 0.7445], ["O", 0.9229, 0.3456, 0.7384], ["Zr", 0.6317, 0.1114, 0.8419], ["Zr", 0.6665, 0.4963, 0.6571], ["O", 0.3835, 0.9981, 0.805], ["O", 0.9258, 0.3745, 0.678], ["Zr", 0.3205, 0.1174, 0.8793], ["O", 0.2671, 0.5476, 0.755], ["Sr", 0.6171, 0.526, 0.7683], ["Sr", 0.4673, 0.2766, 0.716], ["O", 0.4942, 0.4531, 0.6299], ["Zr", 0.0898, 0.8173, 0.7137], ["O", 0.2814, 0.2305, 0.6745], ["O", 0.6644, 0.8462, 0.6338], ["Sr", 0.0147, 0.3882, 0.8703], ["N", 0.8341, 0.2131, 0.9612], ["Zr", 0.3412, 0.4226, 0.6598], ["Zr", 0.4102, 0.2008, 0.8142], ["O", 0.5949, 0.3814, 0.8086], ["O", 0.577, 0.7615, 0.8056], ["N", 0.4889, 0.1703, 0.8519], ["Zr", 0.361, 0.448, 0.9223], ["O", 0.5891, 0.9535, 0.8663], ["O", 0.6752, 0.3289, 0.6309], ["Zr", 0.7502, 0.2387, 0.7626], ["O", 0.8222, 0.6567, 0.9623], ["O", 0.86, 0.3769, 0.795], ["Zr", 0.5106, 0.8432, 0.6537], ["O", 0.1468, 0.829, 0.7633], ["O", 0.1043, 0.7372, 0.9042], ["N", 0.3376, 0.6583, 0.6377], ["Zr", 0.967, 0.6374, 0.935], ["O", 0.7207, 0.4079, 0.743], ["Sr", 0.6542, 0.7521, 0.8597], ["O", 0.9218, 0.8876, 0.858], ["Zr", 0.9671, 0.825, 0.7771], ["O", 0.8477, 0.6158, 0.6851], ["Zr", 0.356, 0.0075, 0.7593], ["Zr", 0.0296, 0.0409, 0.8282], ["Sr", 0.3179, 0.0299, 0.6629], ["O", 0.3955, 0.029, 0.9061], ["O", 0.6897, 0.0846, 0.8006], ["Zr", 0.804, 0.4794, 0.8233], ["O", 0.4798, 0.9894, 0.6322], ["O", 0.2423, 0.1701, 0.8374], ["Sr", 0.7618, 0.785, 0.6998], ["O", 0.6239, 0.0542, 0.6809], ["O", 0.2208, 0.4973, 0.9058], ["Zr", 0.4288, 0.586, 0.7162], ["O", 0.9074, 0.4455, 0.9138], ["O", 0.9203, 0.8117, 0.7361], ["O", 0.3282, 0.1566, 0.9617], ["N", 0.804, 0.6557, 0.6313], ["O", 0.4046, 0.4237, 0.7388], ["Zr", 0.3066, 0.9868, 0.9442], ["Sr", 0.058, 0.5601, 0.7702], ["Zr", 0.9623, 0.7318, 0.873], ["O", 0.7643, 0.5863, 0.8538], ["Zr", 0.2117, 0.8221, 0.8229], ["O", 0.1236, 0.0339, 0.8986], ["O", 0.0338, 0.6192, 0.7235], ["O", 0.5239, 0.6217, 0.903], ["O", 0.1766, 0.3569, 0.958], ["O", 0.5212, 0.7933, 0.6954], ["Sr", 0.0366, 0.1074, 0.6542], ["O", 0.0218, 0.5731, 0.6317], ["Sr", 0.3351, 0.7767, 0.8927], ["O", 0.2778, 0.9959, 0.7176], ["Sr", 0.6656, 0.4004, 0.8907], ["N", 0.9136, 0.9746, 0.7918], ["O", 0.0164, 0.6262, 0.8412], ["Zr", 0.8538, 0.4558, 0.7102], ["N", 0.168, 0.7647, 0.675], ["Zr", 0.7459, 0.2334, 0.6587], ["O", 0.3426, 0.1722, 0.773], ["O", 0.3942, 0.3078, 0.8991], ["Sr", 0.1309, 0.3213, 0.7318], ["Zr", 0.9969, 0.3517, 0.9394], ["O", 0.0085, 0.8989, 0.6815], ["O", 0.1266, 0.8221, 0.9614], ["Zr", 0.72, 0.9357, 0.7813], ["Zr", 0.994, 0.7525, 0.6508], ["O", 0.6951, 0.8468, 0.9608], ["O", 0.8446, 0.1657, 0.6329], ["N", 0.4511, 0.9504, 0.96], ["N", 0.1121, 0.941, 0.6244], ["Zr", 0.6886, 0.6974, 0.9335], ["O", 0.2364, 0.8902, 0.8606], ["N", 0.5526, 0.1256, 0.7418], ["O", 0.5821, 0.7289, 0.7496], ["N", 0.5372, 0.5365, 0.6854], ["Zr", 0.9507, 0.0415, 0.8917], ["Zr", 0.1559, 0.5816, 0.6637], ["O", 0.7707, 0.8892, 0.9062], ["O", 0.9464, 0.2052, 0.9078], ["O", 0.6666, 0.3394, 0.6842], ["O", 0.2622, 0.6812, 0.8074], ["Zr", 0.5807, 0.9741, 0.7228], ["Sr", 0.6723, 0.0218, 0.9308], ["N", 0.8291, 0.6604, 0.9073], ["O", 0.0862, 0.8974, 0.8138], ["N", 0.2494, 0.49, 0.6909]]}, "definitions": "The barrier for holes is the channel's valence edge less the insulator's, and that for electrons is the insulator's conduction edge less the channel's. By our own rule, the glass's valence edge passes over one filled level for every 20 anions, which in oxides usually puts it 0.2 to 0.7 eV under the highest, and with nitrogen can put it further. Its conduction edge passes over up to as many empty levels that are spread over fewer than ten atoms.", "notes_on_the_results": {"known_limit": "Against 12 measured cases on GaN and SiC, ten of this method's conduction edges were within about 0.8 eV, as often high as low. MgO's was about 3 eV too low, and that of an oxide of Al and Ti 1.5 eV too high. So a change in the barrier for electrons between insulators was no better than predicting none. "}, "run_times": ["r²SCAN and HSE06 on the channel's crystal (4 atoms): 11 s on 16 vCPUs (Intel Xeon).", "melt, quench and vibrations of the glass with PET-MAD, 6 runs (102 atoms): 1,899 to 3,246 s each on 4 vCPUs (AMD EPYC).", "r²SCAN relaxation of the glass in the DFT code, 6 runs (102 atoms): 180 to 456 s each on 16 vCPUs (AMD EPYC, Intel Xeon).", "levels of the glass in the DFT code, once with HSE06 and twice with dielectric-dependent PBE0, 6 runs (102 atoms): 220 to 467 s each on 16 vCPUs (AMD EPYC, Intel Xeon).", "melt and quench of the insulator on the channel with PET-MAD, 10 runs (278 atoms): 698 to 2,138 s each on 16 vCPUs (AMD EPYC, Intel Xeon).", "r²SCAN relaxation of the stack in the DFT code, 10 runs (368 atoms): 412 to 1,129 s each on 16 vCPUs (AMD EPYC, Intel Xeon)."]}